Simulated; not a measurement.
{"formula": "Ca2Ru2O7", "space_group": "Fd-3m", "property": "a calculation that gave no result", "of": {"calculation": "a slab", "settings": {"faces": 3, "most_electrons": 3000, "hybrid_electrons": 1200, "states": true, "thickness": 12, "hybrid": true}}, "method": {"name": "a slab, for the crystal as relaxed in r²SCAN", "program": "dft"}, "notes": ["The remaining notes are on the crystal's structure and ground state.", "A real form can lie above another if it is made at high pressure or temperature. DFT can also misrank two forms, as r²SCAN puts rutile above anatase, and hcp Co above bcc.", "r²SCAN can choose the wrong magnetic order, or give one to a crystal that really has none."], "caution": "The crystal's structure or ground state is in some doubt; see the notes after the results.", "structure": {"origin_choice": 2, "cell": {"a": 10.196}, "sites": [["Ca", "16c", 0, 0, 0], ["Ru", "16d", 0.5, 0.5, 0.5], ["O", "8a", 0.125, 0.125, 0.125], ["O", "48f", 0.4311, 0.125, 0.125]], "relaxed_in": "r²SCAN", "starting_structure": "a calculated one from the Materials Project"}, "ground_state": {"method": "r²SCAN", "program": "dft", "energy_above_hull_meV_per_atom": 9, "magnetic_order": "antiferromagnetic"}, "notes_on_the_results": {"notes": ["It was stopped before it finished.", "The remaining notes are on the crystal's structure and ground state.", "The crystal lies 9 meV per atom above another structure of this formula, one built by analogy with a form of Ca₂Os₂O₇, in space group Ima2.", "In its magnetic order, a distortion shifts atoms by up to 0.05 Å, which is averaged out in the structure that is given.", "Without a U, the gap in r²SCAN of a compound with moments on an open d shell can be several times too narrow.", "The ground state leaves out spin–orbit coupling, which is strong on Ru, and can change or remove the moments, and with them the order and any gap."]}, "run_times": {"this_calculation": ["The learned potential PET-OMat, first guess at the structure, which DFT may not use (44 atoms): 11 s on 4 vCPUs (Intel Xeon).", "The learned potential PET-OMat, screening and relaxations of candidate slabs, 5 runs: from 7 s (at most 96 atoms) to 7.9 min (at most 200 atoms, 3 faces) on 16 vCPUs (AMD EPYC), summing to 19 min.", "r²SCAN single point, with its SCF unconverged, 3 runs (132 atoms, 12 k-points, spin-polarised, cell with vacuum): 74 min to 2.3 h each on 16 vCPUs (AMD EPYC), summing to 5.0 h.", "r²SCAN single point, with its SCF unconverged, 7 runs (spin-polarised, cell with vacuum): from 46 min (88 atoms, 48 k-points) to 4.7 h (264 atoms, 6 k-points) on 32 vCPUs, summing to 24 h.", "r²SCAN single point with band energies, 2 runs (44 atoms, bands at 1 k-point, spin-polarised): 21 s (18 k-points) and 30 s (32 k-points) on 16 vCPUs (AMD EPYC).", "HSE06 single point with band energies, 4 runs (44 atoms, 18 k-points, spin-polarised): from 6.4 min (bands at 3 k-points) to 13 min (bands at 8 k-points) on 32 vCPUs (AMD EPYC), summing to 38 min.", "r²SCAN single point, 8 runs (spin-polarised): from 50 s (44 atoms, 60 k-points) to 67 min (132 atoms, 12 k-points, cell with vacuum) on 16 vCPUs, summing to 2.8 h.", "r²SCAN single point, 6 runs (spin-polarised, cell with vacuum): from 40 min (88 atoms, 48 k-points) to 4.4 h (132 atoms, 12 k-points) on 32 vCPUs, summing to 13 h.", "PBEsol+U single point, 6 runs (44 atoms, 4 k-points, spin-polarised): 17 to 28 s each on 4 vCPUs (AMD EPYC), summing to 2.2 min.", "PBEsol+U search for the lowest filling of the orbitals (44 atoms, 4 k-points, spin-polarised, light settings): 27 s on 4 vCPUs (AMD EPYC).", "r²SCAN single point, out of memory, 8 runs (spin-polarised, cell with vacuum): from 2 s (264 atoms, 6 k-points) to 29 s (132 atoms, 48 k-points) on 32 vCPUs, summing to 57 s.", "r²SCAN single point, unfinished, 2 runs (264 atoms, 6 k-points, spin-polarised, cell with vacuum): 5.0 h each on 32 vCPUs (AMD EPYC).", "r²SCAN relaxation in a fixed cell, 2 runs (88 atoms, spin-polarised, cell with vacuum): 57 min (20 k-points, 5 steps) and 58 min (12 k-points, 8 steps) on 16 vCPUs (AMD EPYC).", "r²SCAN relaxation in a fixed cell (132 atoms, 20 k-points, spin-polarised, cell with vacuum, 6 steps): 88 min on 32 vCPUs (AMD EPYC).", "HSE06 single point, with its SCF unconverged (88 atoms, 6 k-points, spin-polarised, cell with vacuum): 11 min on 32 vCPUs (AMD EPYC).", "HSE06 single point, unfinished (88 atoms, 6 k-points, spin-polarised, cell with vacuum): 5.0 h on 32 vCPUs (AMD EPYC).", "Together these used 1890 vCPU-hours."]}}